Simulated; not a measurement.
{"series": "Br on Te in ZnTe", "what_changes": "the dopant's concentration, and with it the shape of its ordered array", "about": "These values are gathered from the members' own records, and the series may have further members that aren't given here. A pair of members is compared in the methods that have both. The methods disagree on it if two put it in opposite orders, each by more than any stated margin, and it's otherwise too close to tell if one is within that margin. Signs are counted likewise. A percentage is null where the mean size is within the margin. Agreement between methods doesn't show that they're right.", "quantities": [{"quantity": "free electrons for each dopant, with holes negative", "methods_and_checks": ["Plane-wave PAW calculations in VASP 6.6.1 (our patched build) of ordered supercells with the undoped lattice, on r²SCAN's structures (with rVV10 in a layered host), with no spin–orbit coupling. Our own script unfolds their bands onto the host's."], "members": [{"member": "1.56% of the Te sites (2.8×10²⁰ cm⁻³)", "note": "In r²SCAN, TASK and LAK its effect on the Fermi level is uncertain.", "r²SCAN": 1.0, "TASK": 1.0, "LAK": 1.0}, {"member": "3.12% of the Te sites (5.6×10²⁰ cm⁻³)", "note": "In HSE06, r²SCAN, TASK and LAK its effect on the Fermi level is uncertain.", "HSE06": 1.0, "r²SCAN": 1.0, "TASK": 1.0, "LAK": 1.0}, {"member": "6.25% of the Te sites (1.1×10²¹ cm⁻³)", "note": "In HSE06, r²SCAN, TASK and LAK its effect on the Fermi level is uncertain. In HSE06, r²SCAN, TASK and LAK it mixes so much with the band that its mass is rough.", "HSE06": 1.0, "r²SCAN": 1.0, "TASK": 1.0, "LAK": 1.0}], "agreement": {"margin": 0.15, "all methods": {"on_each_member's_sign": {"agree": 3, "disagree": 0}, "on_each_pair's_order": {"agree": 0, "disagree": 0, "too_close_to_tell": 3}}, "TASK against r²SCAN": {"on_each_member's_sign": {"agree": 3, "disagree": 0}, "on_each_pair's_order": {"agree": 0, "disagree": 0, "too_close_to_tell": 3}, "mean_difference": 0.0, "mean_absolute_difference_as_percent_of_the_mean_size": 0.0, "mean_absolute_difference_in_changes_between_members_as_percent_of_their_mean_size": null}, "LAK against r²SCAN": {"on_each_member's_sign": {"agree": 3, "disagree": 0}, "on_each_pair's_order": {"agree": 0, "disagree": 0, "too_close_to_tell": 3}, "mean_difference": 0.0, "mean_absolute_difference_as_percent_of_the_mean_size": 0.0, "mean_absolute_difference_in_changes_between_members_as_percent_of_their_mean_size": null}, "HSE06 against r²SCAN": {"on_each_member's_sign": {"agree": 2, "disagree": 0}, "on_each_pair's_order": {"agree": 0, "disagree": 0, "too_close_to_tell": 1}, "mean_difference": 0.0, "mean_absolute_difference_as_percent_of_the_mean_size": 0.0, "mean_absolute_difference_in_changes_between_members_as_percent_of_their_mean_size": null}}}, {"quantity": "the change in the gap between the host's band edges, at the undoped lattice, in eV", "methods_and_checks": ["Plane-wave PAW calculations in VASP 6.6.1 (our patched build) of ordered supercells with the undoped lattice, on r²SCAN's structures (with rVV10 in a layered host), with no spin–orbit coupling. Our own script unfolds their bands onto the host's. None of these functionals has the carriers' dynamical screening, which narrows a real doped crystal's gap, and only the hybrid has part of their exchange. The gap's narrowing by carriers missed our check: for Si in β-Ga₂O₃ and Zn in GaAs, HSE06 gave only about 12% of that inferred from measurements, and the meta-GGAs about 5%. For 11 isovalent dopants in tetrahedral hosts and In₂O₃, HSE06's change of gap, with the lattice free, always had the measured sign, and a median error of 0.02 eV, or 18% (15 to 34% in the meta-GGAs). It missed our check on the differences between one host's dopants. The array's shape matters. For 147 dopants in two shapes of cell, scaled to one concentration, r²SCAN's change of gap differed by a median of 0.012 eV (28% of it), and for one in ten by over 0.04 eV, or more than its own size. The edges are the host's own, at Γ and at Γ, and each is the mean of any states that the dopant splits, at one k-point of the cell. Its own states, a split-off one or another valley may lie further into the gap."], "members": [{"member": "1.56% of the Te sites (2.8×10²⁰ cm⁻³)", "note": "In r²SCAN, TASK and LAK its effect on the Fermi level is uncertain.", "r²SCAN": -0.109, "TASK": -0.133, "LAK": -0.146}, {"member": "3.12% of the Te sites (5.6×10²⁰ cm⁻³)", "note": "In HSE06, r²SCAN, TASK and LAK its effect on the Fermi level is uncertain.", "HSE06": -0.171, "r²SCAN": -0.14, "TASK": -0.17, "LAK": -0.178}, {"member": "6.25% of the Te sites (1.1×10²¹ cm⁻³)", "note": "In HSE06, r²SCAN, TASK and LAK its effect on the Fermi level is uncertain. In HSE06, r²SCAN, TASK and LAK it mixes so much with the band that its mass is rough.", "HSE06": -0.202, "r²SCAN": -0.162, "TASK": -0.166, "LAK": -0.186}], "agreement": {"margin": 0.01, "all methods": {"on_each_member's_sign": {"agree": 3, "disagree": 0}, "on_each_pair's_order": {"agree": 2, "disagree": 0, "too_close_to_tell": 1}}, "TASK against r²SCAN": {"on_each_member's_sign": {"agree": 3, "disagree": 0}, "on_each_pair's_order": {"agree": 2, "disagree": 0, "too_close_to_tell": 1}, "mean_difference": -0.0193, "mean_absolute_difference_as_percent_of_the_mean_size": 14.1, "mean_absolute_difference_in_changes_between_members_as_percent_of_their_mean_size": 49.1}, "LAK against r²SCAN": {"on_each_member's_sign": {"agree": 3, "disagree": 0}, "on_each_pair's_order": {"agree": 2, "disagree": 0, "too_close_to_tell": 1}, "mean_difference": -0.033, "mean_absolute_difference_as_percent_of_the_mean_size": 24.1, "mean_absolute_difference_in_changes_between_members_as_percent_of_their_mean_size": 26.4}, "HSE06 against r²SCAN": {"on_each_member's_sign": {"agree": 2, "disagree": 0}, "on_each_pair's_order": {"agree": 1, "disagree": 0}, "mean_difference": -0.0355, "mean_absolute_difference_as_percent_of_the_mean_size": 23.5, "mean_absolute_difference_in_changes_between_members_as_percent_of_their_mean_size": 40.9}}}, {"quantity": "the Fermi level's depth into the conduction band, in eV", "methods_and_checks": ["Plane-wave PAW calculations in VASP 6.6.1 (our patched build) of ordered supercells with the undoped lattice, on r²SCAN's structures (with rVV10 in a layered host), with no spin–orbit coupling. Our own script unfolds their bands onto the host's. The rise of the absorption edge, or of the Fermi level over the valence edge, missed our check: for 10 donors in oxides and GaN, HSE06's was always above the measured one, by a median of 0.24 eV, or 82%, and the meta-GGAs' by 0.23 to 0.29 eV. It had the right order in 39 of the 41 pairs of one lab's samples that differ by over 0.05 eV. Between two shapes of cell, for 120 donors and acceptors in r²SCAN, the dopant's effect on the Fermi level differed by a median of 0.006 eV (2% of its depth), and for one in ten by over 0.04 eV (9%). Its effect on the mass differed by under 4% of the mass for nine in ten."], "members": [{"member": "1.56% of the Te sites (2.8×10²⁰ cm⁻³)", "note": "In r²SCAN, TASK and LAK its effect on the Fermi level is uncertain.", "TASK": 0.508, "LAK": 0.53}, {"member": "3.12% of the Te sites (5.6×10²⁰ cm⁻³)", "note": "In HSE06, r²SCAN, TASK and LAK its effect on the Fermi level is uncertain.", "HSE06": 0.777, "TASK": 0.636, "LAK": 0.669}, {"member": "6.25% of the Te sites (1.1×10²¹ cm⁻³)", "note": "In HSE06, r²SCAN, TASK and LAK its effect on the Fermi level is uncertain. In HSE06, r²SCAN, TASK and LAK it mixes so much with the band that its mass is rough.", "HSE06": 0.766, "TASK": 0.643, "LAK": 0.698}]}, {"quantity": "the electrons' optical mass, in free electron masses", "methods_and_checks": ["Plane-wave PAW calculations in VASP 6.6.1 (our patched build) of ordered supercells with the undoped lattice, on r²SCAN's structures (with rVV10 in a layered host), with no spin–orbit coupling. Our own script unfolds their bands onto the host's. The masses missed our check against measured plasma energies: for 10 pairs of host and dopant, HSE06's median error was 32%, and the meta-GGAs' 19 to 34%. In HSE06, Mo in In₂O₃ got no mass, and counts as a miss. P in Ge was within 1%, Sn in In₂O₃ about 10% too light, C in GaAs 45% too heavy, and Nb in SrTiO₃ 65% too light. Two labs' masses for Al in ZnO themselves differ by a factor of 1.8. Between two shapes of cell, for 120 donors and acceptors in r²SCAN, the dopant's effect on the Fermi level differed by a median of 0.006 eV (2% of its depth), and for one in ten by over 0.04 eV (9%). Its effect on the mass differed by under 4% of the mass for nine in ten."], "members": [{"member": "1.56% of the Te sites (2.8×10²⁰ cm⁻³)", "note": "In r²SCAN, TASK and LAK its effect on the Fermi level is uncertain.", "r²SCAN": 0.233, "TASK": 0.252, "LAK": 0.236}, {"member": "3.12% of the Te sites (5.6×10²⁰ cm⁻³)", "note": "In HSE06, r²SCAN, TASK and LAK its effect on the Fermi level is uncertain.", "HSE06": 0.249, "r²SCAN": 0.254, "TASK": 0.275, "LAK": 0.254}, {"member": "6.25% of the Te sites (1.1×10²¹ cm⁻³)", "note": "In HSE06, r²SCAN, TASK and LAK its effect on the Fermi level is uncertain. In HSE06, r²SCAN, TASK and LAK it mixes so much with the band that its mass is rough.", "HSE06": 0.31, "r²SCAN": 0.313, "TASK": 0.332, "LAK": 0.309}], "agreement": {"margin": 0.02, "all methods": {"on_each_member's_sign": {"agree": 3, "disagree": 0}, "on_each_pair's_order": {"agree": 2, "disagree": 0, "too_close_to_tell": 1}}, "TASK against r²SCAN": {"on_each_member's_sign": {"agree": 3, "disagree": 0}, "on_each_pair's_order": {"agree": 3, "disagree": 0}, "mean_difference": 0.0197, "mean_absolute_difference_as_percent_of_the_mean_size": 7.4, "mean_absolute_difference_in_changes_between_members_as_percent_of_their_mean_size": 2.5}, "LAK against r²SCAN": {"on_each_member's_sign": {"agree": 3, "disagree": 0}, "on_each_pair's_order": {"agree": 2, "disagree": 0, "too_close_to_tell": 1}, "mean_difference": -0.000333, "mean_absolute_difference_as_percent_of_the_mean_size": 0.9, "mean_absolute_difference_in_changes_between_members_as_percent_of_their_mean_size": 8.7}, "HSE06 against r²SCAN": {"on_each_member's_sign": {"agree": 2, "disagree": 0}, "on_each_pair's_order": {"agree": 1, "disagree": 0}, "mean_difference": -0.004, "mean_absolute_difference_as_percent_of_the_mean_size": 1.4, "mean_absolute_difference_in_changes_between_members_as_percent_of_their_mean_size": 3.4}}}, {"quantity": "the electrons' optical mass over that of the undoped host's rigid bands with as many, less one, in %", "methods_and_checks": ["Plane-wave PAW calculations in VASP 6.6.1 (our patched build) of ordered supercells with the undoped lattice, on r²SCAN's structures (with rVV10 in a layered host), with no spin–orbit coupling. Our own script unfolds their bands onto the host's. Between two shapes of cell, for 120 donors and acceptors in r²SCAN, the dopant's effect on the Fermi level differed by a median of 0.006 eV (2% of its depth), and for one in ten by over 0.04 eV (9%). Its effect on the mass differed by under 4% of the mass for nine in ten."], "members": [{"member": "1.56% of the Te sites (2.8×10²⁰ cm⁻³)", "note": "In r²SCAN, TASK and LAK its effect on the Fermi level is uncertain.", "r²SCAN": 1.0, "TASK": 1.0, "LAK": 2.0}, {"member": "3.12% of the Te sites (5.6×10²⁰ cm⁻³)", "note": "In HSE06, r²SCAN, TASK and LAK its effect on the Fermi level is uncertain.", "HSE06": 2.0, "r²SCAN": 2.0, "TASK": 2.0, "LAK": 0.0}, {"member": "6.25% of the Te sites (1.1×10²¹ cm⁻³)", "note": "In HSE06, r²SCAN, TASK and LAK its effect on the Fermi level is uncertain. In HSE06, r²SCAN, TASK and LAK it mixes so much with the band that its mass is rough.", "HSE06": 13.0, "r²SCAN": 11.0, "TASK": 10.0, "LAK": 7.0}], "agreement": {"margin": 8.0, "all methods": {"on_each_member's_sign": {"agree": 0, "disagree": 0, "too_close_to_tell": 3}, "on_each_pair's_order": {"agree": 0, "disagree": 0, "too_close_to_tell": 3}}, "TASK against r²SCAN": {"on_each_member's_sign": {"agree": 1, "disagree": 0, "too_close_to_tell": 2}, "on_each_pair's_order": {"agree": 1, "disagree": 0, "too_close_to_tell": 2}, "mean_difference": -0.333, "mean_absolute_difference_as_percent_of_the_mean_size": null, "mean_absolute_difference_in_changes_between_members_as_percent_of_their_mean_size": null}, "LAK against r²SCAN": {"on_each_member's_sign": {"agree": 0, "disagree": 0, "too_close_to_tell": 3}, "on_each_pair's_order": {"agree": 0, "disagree": 0, "too_close_to_tell": 3}, "mean_difference": -1.67, "mean_absolute_difference_as_percent_of_the_mean_size": null, "mean_absolute_difference_in_changes_between_members_as_percent_of_their_mean_size": null}, "HSE06 against r²SCAN": {"on_each_member's_sign": {"agree": 1, "disagree": 0, "too_close_to_tell": 1}, "on_each_pair's_order": {"agree": 1, "disagree": 0}, "mean_difference": 1.0, "mean_absolute_difference_as_percent_of_the_mean_size": null, "mean_absolute_difference_in_changes_between_members_as_percent_of_their_mean_size": 22.2}}}, {"quantity": "the rise of the vertical absorption edge with electrons, at the undoped lattice, in eV", "methods_and_checks": ["Plane-wave PAW calculations in VASP 6.6.1 (our patched build) of ordered supercells with the undoped lattice, on r²SCAN's structures (with rVV10 in a layered host), with no spin–orbit coupling. Our own script unfolds their bands onto the host's. None of these functionals has the carriers' dynamical screening, which narrows a real doped crystal's gap, and only the hybrid has part of their exchange. The rise of the absorption edge, or of the Fermi level over the valence edge, missed our check: for 10 donors in oxides and GaN, HSE06's was always above the measured one, by a median of 0.24 eV, or 82%, and the meta-GGAs' by 0.23 to 0.29 eV. It had the right order in 39 of the 41 pairs of one lab's samples that differ by over 0.05 eV."], "members": [{"member": "1.56% of the Te sites (2.8×10²⁰ cm⁻³)", "note": "In r²SCAN, TASK and LAK its effect on the Fermi level is uncertain.", "TASK": 0.407, "LAK": 0.411}, {"member": "3.12% of the Te sites (5.6×10²⁰ cm⁻³)", "note": "In HSE06, r²SCAN, TASK and LAK its effect on the Fermi level is uncertain.", "HSE06": 0.651, "TASK": 0.508, "LAK": 0.527}, {"member": "6.25% of the Te sites (1.1×10²¹ cm⁻³)", "note": "In HSE06, r²SCAN, TASK and LAK its effect on the Fermi level is uncertain. In HSE06, r²SCAN, TASK and LAK it mixes so much with the band that its mass is rough.", "HSE06": 0.622, "TASK": 0.536, "LAK": 0.558}]}, {"quantity": "the change in the gap once the lattice is free, in eV", "methods_and_checks": ["Plane-wave PAW calculations in VASP 6.6.1 (our patched build) of ordered supercells with the undoped lattice, on r²SCAN's structures (with rVV10 in a layered host), with no spin–orbit coupling. Our own script unfolds their bands onto the host's. None of these functionals has the carriers' dynamical screening, which narrows a real doped crystal's gap, and only the hybrid has part of their exchange. The gap's narrowing by carriers missed our check: for Si in β-Ga₂O₃ and Zn in GaAs, HSE06 gave only about 12% of that inferred from measurements, and the meta-GGAs about 5%. For 11 isovalent dopants in tetrahedral hosts and In₂O₃, HSE06's change of gap, with the lattice free, always had the measured sign, and a median error of 0.02 eV, or 18% (15 to 34% in the meta-GGAs). It missed our check on the differences between one host's dopants. The array's shape matters. For 147 dopants in two shapes of cell, scaled to one concentration, r²SCAN's change of gap differed by a median of 0.012 eV (28% of it), and for one in ten by over 0.04 eV, or more than its own size. The edges are the host's own, at Γ and at Γ, and each is the mean of any states that the dopant splits, at one k-point of the cell. Its own states, a split-off one or another valley may lie further into the gap. To that is added the undoped host's change of gap, in r²SCAN, under the strain that would free the doped cell."], "members": [{"member": "3.12% of the Te sites (5.6×10²⁰ cm⁻³)", "note": "In HSE06, r²SCAN, TASK and LAK its effect on the Fermi level is uncertain.", "HSE06": -0.189, "r²SCAN": -0.159, "TASK": -0.189, "LAK": -0.196}, {"member": "6.25% of the Te sites (1.1×10²¹ cm⁻³)", "note": "In HSE06, r²SCAN, TASK and LAK its effect on the Fermi level is uncertain. In HSE06, r²SCAN, TASK and LAK it mixes so much with the band that its mass is rough.", "HSE06": -0.234, "r²SCAN": -0.195, "TASK": -0.199, "LAK": -0.218}], "agreement": {"margin": 0.01, "all methods": {"on_each_member's_sign": {"agree": 2, "disagree": 0}, "on_each_pair's_order": {"agree": 0, "disagree": 0, "too_close_to_tell": 1}}, "r²SCAN against HSE06": {"on_each_member's_sign": {"agree": 2, "disagree": 0}, "on_each_pair's_order": {"agree": 1, "disagree": 0}, "mean_difference": 0.0345, "mean_absolute_difference_as_percent_of_the_mean_size": 16.3, "mean_absolute_difference_in_changes_between_members_as_percent_of_their_mean_size": 20.0}, "TASK against HSE06": {"on_each_member's_sign": {"agree": 2, "disagree": 0}, "on_each_pair's_order": {"agree": 0, "disagree": 0, "too_close_to_tell": 1}, "mean_difference": 0.0175, "mean_absolute_difference_as_percent_of_the_mean_size": 8.3, "mean_absolute_difference_in_changes_between_members_as_percent_of_their_mean_size": 77.8}, "LAK against HSE06": {"on_each_member's_sign": {"agree": 2, "disagree": 0}, "on_each_pair's_order": {"agree": 1, "disagree": 0}, "mean_difference": 0.0045, "mean_absolute_difference_as_percent_of_the_mean_size": 5.4, "mean_absolute_difference_in_changes_between_members_as_percent_of_their_mean_size": 51.1}}}, {"quantity": "the lattice's mean linear strain over the dopants' density, in Å³", "methods_and_checks": ["r²SCAN in VASP 6.6.1 (our patched build): the stress of an ordered supercell, relaxed at the undoped lattice, over the host's stiffness. Against measured lattices, for 17 dopants in Si, Ge, diamond, GaAs, GaSb and two oxides, the median error in the strain over the dopants' density was 0.25 Å³, or 9%, with every sign right, which passed our check. In those oxides, Nb's in SrTiO₃ was 1% too large, and Sn's in In₂O₃ 37% too small. It has no layered host. "], "members": [{"member": "3.12% of the Te sites (5.6×10²⁰ cm⁻³)", "note": "In HSE06, r²SCAN, TASK and LAK its effect on the Fermi level is uncertain.", "r²SCAN": 2.16}, {"member": "6.25% of the Te sites (1.1×10²¹ cm⁻³)", "note": "In HSE06, r²SCAN, TASK and LAK its effect on the Fermi level is uncertain. In HSE06, r²SCAN, TASK and LAK it mixes so much with the band that its mass is rough.", "r²SCAN": 1.88}]}]}